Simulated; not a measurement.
{"pair": "Cu–Pt", "atomic_numbers": [29, 78], "series": ["Short-range repulsion between Cu and another atom", "Short-range repulsion between Pt and another atom"], "about": "The energy of two neutral atoms as they're pushed together, over that of the separate atoms in the same method. It sets how an ion scatters and slows in plasma etching, sputtering and implantation. Each value is that of the lowest electronic state found with the nuclei at rest. A real collision can be too fast to stay in that state, and can eject electrons, and in a solid the neighbours change the last few eV.", "method": "All-electron calculations in PySCF, spin-unrestricted, with scalar relativity (spin-free X2C), Gaussian nuclei, density fitting and no spin–orbit coupling. The basis is Dyall's uncontracted all-electron triple-zeta one, to which we added even-tempered diffuse functions, and d and f functions in its gaps. It has no counterpoise correction. Of the functionals, r²SCAN is the main one, and only ωB97M-V has a term for dispersion.", "search": "At each distance r²SCAN searched the spins and the numbers of filled σ, π, δ and φ orbitals, in the like double-zeta basis, with real orbitals and the symmetry C2v. It moved one electron at a time, tried the neighbouring distances' configurations and orbitals, and tried opposite spins on the two atoms. The other methods ranked up to twelve of its configurations within 2 eV of its lowest, in that basis. Its own lowest few and each of theirs were then run in the triple-zeta basis, where each method gives its lowest. They all start from r²SCAN's orbitals, so they can miss a state that it puts higher or lacks, as where Hartree–Fock would part the two spins further, or slide into another of the same symmetry. No solution's stability was tested, so one may be a saddle point, and too high. For each free atom, up to eight within 2 eV were run in every method. A d-block atom was also run from every high-spin filling of its s and d orbitals, and of their hybrids. Under about 100 eV, Hartree–Fock then made a like search of its own for the pair, and gives the lower of its two results. MP2 and CCSD(T) weren't run on that search's states.", "correlated_methods": "CCSD(T) is unrestricted MP2 in the triple-zeta basis, plus the difference between CCSD(T) and MP2 in the double-zeta one, without its highest empty orbitals. For the pair it's the lowest over the configurations that are lowest in r²SCAN, ωB97M-V or MP2. A run with an amplitude over 0.6 has broken down, and isn't counted, for the pair or for an atom. CCSD(T) also needs the same Hartree–Fock determinant in both bases. So under 100 eV it isn't given where a jump in the difference between their MP2 correlation energies suggests otherwise, as at about 0.2% of points. MP2 and CCSD(T) correlate the outer 21 of the 107 electrons, and are given only at distances where a gap still lies between those and the rest. In MP2 tests of four heavy pairs that freeze shallow shells, that raised the repulsion by up to 4% at 20 to 110 eV, and by up to 16% at a few eV.", "formulas": "ZBL, Kr–C and Molière aren't calculations of this pair. They're the general screened Coulomb formulas that simulators of sputtering and implantation use, with the last two on Firsov's screening length, as in SDTrimSP's manual (Mutzke et al., report IPP 2019-02).", "numerical_checks": "A sample of 89 pairs was searched again, about twice as widely. Atoms with open d shells are the hardest to search, and there is one such atom in 39 of those pairs, and two in 14. Of the sample's 1845 distances, the second search was over 0.05 eV lower at 5 (at worst by 0.08 eV, for Mg–La at 2.2 Å, or 4% of its energy of 2.11 eV), and the first at 4 (at worst by 0.12 eV, for Br–Zr at 2 Å, or 7.1% of its energy of -1.67 eV). At 24 test geometries of 12 pairs, a much finer grid, exact integrals on the same density, and dropping fewer nearly dependent functions each moved r²SCAN's repulsion by at most 0.004 eV, and at most 0.7%.", "lab_check": "This sort of pair hasn't been checked against measurements, which we have only for pairs of noble gases. Pairs of noble gases missed our check against 26 curves of 14 pairs, which were fitted to the scattering of fast beams between 1954 and 1974, and mostly come from one review (Leonas, Sov. Phys. Usp. 15, 266 (1973)). At the middles of those curves, from 0.4 to 78 eV, r²SCAN's closest approach is off by a mean 5.4% (the mark was 5%, the signed mean is +3.7% and the worst 13%), CCSD(T)'s by 5.4% and the ZBL formula's by 9.7%. In its changes between pairs, of a mean 0.61 Å, r²SCAN is off by 21% (the mark was a third), with the right sign in 219 of the 222 over 0.1 Å.", "doubts": ["All the methods lack spin–orbit coupling, which is strong in Pt. In rough tests of six pairs with W, Pt, Pb or Bi (smeared r²SCAN without spin, in the double-zeta basis), it raised the repulsion by 8 to 48% at 2 to 5 eV, and moved it by up to 5% near 35 eV, and by at most 0.6% over 200 eV. So the last few eV are probably too low, and the free atom's spin needn't be the real one's.", "Some of these results are doubtful; see the notes after them."], "free_atoms_in_r²SCAN": {"Cu": {"spin": 1, "highest_filled_level_eV": -4.91}, "Pt": {"spin": 2, "highest_filled_level_eV": -5.54}}, "energies_eV": [{"distance_Å": 0.35, "r²SCAN": 7920.6, "LDA": 7903.9, "PBE0": 7915.7, "ωB97M-V": 7919.8, "Hartree–Fock": 7919.4, "ZBL": 8748.1, "Kr–C": 7962.8, "Molière": 9008.0}, {"distance_Å": 0.4, "r²SCAN": 5374.4, "LDA": 5361.4, "PBE0": 5371.0, "ωB97M-V": 5374.3, "Hartree–Fock": 5373.1, "ZBL": 6037.1, "Kr–C": 5450.8, "Molière": 6448.8}, {"distance_Å": 0.45, "r²SCAN": 3777.6, "LDA": 3767.0, "PBE0": 3775.2, "ωB97M-V": 3778.0, "Hartree–Fock": 3777.1, "ZBL": 4283.7, "Kr–C": 3831.4, "Molière": 4715.6}, {"distance_Å": 0.5, "r²SCAN": 2717.5, "LDA": 2708.6, "PBE0": 2715.9, "ωB97M-V": 2718.4, "Hartree–Fock": 2718.4, "ZBL": 3108.9, "Kr–C": 2752.9, "Molière": 3502.3}, {"distance_Å": 0.6, "r²SCAN": 1432.4, "LDA": 1426.5, "PBE0": 1431.8, "ωB97M-V": 1433.6, "Hartree–Fock": 1433.1, "ZBL": 1725.7, "Kr–C": 1497.7, "Molière": 1996.8}, {"distance_Å": 0.7, "r²SCAN": 778.4, "LDA": 774.5, "PBE0": 778.3, "ωB97M-V": 779.6, "Hartree–Fock": 778.5, "ZBL": 1009.7, "Kr–C": 859.2, "Molière": 1173.9}, {"distance_Å": 0.8, "r²SCAN": 445.4, "LDA": 442.4, "PBE0": 445.6, "ωB97M-V": 446.5, "Hartree–Fock": 446.3, "ZBL": 614.4, "Kr–C": 512.2, "Molière": 705.1}, {"distance_Å": 0.9, "r²SCAN": 265.7, "LDA": 263.1, "PBE0": 266.1, "ωB97M-V": 266.8, "Hartree–Fock": 267.8, "MP2": 267.3, "CCSD(T)": 267.2, "ZBL": 385.6, "Kr–C": 314.0, "Molière": 430.4}, {"distance_Å": 1.0, "r²SCAN": 162.2, "LDA": 159.8, "PBE0": 162.9, "ωB97M-V": 163.4, "Hartree–Fock": 165.5, "MP2": 163.2, "CCSD(T)": 163.5, "ZBL": 248.4, "Kr–C": 196.5, "Molière": 266.0}, {"distance_Å": 1.1, "r²SCAN": 100.0, "LDA": 97.88, "PBE0": 100.8, "ωB97M-V": 101.2, "Hartree–Fock": 103.9, "MP2": 100.6, "CCSD(T)": 101.2, "ZBL": 163.6, "Kr–C": 124.9, "Molière": 166.1}, {"distance_Å": 1.2, "r²SCAN": 61.71, "LDA": 59.84, "PBE0": 62.65, "ωB97M-V": 63.04, "Hartree–Fock": 66.03, "MP2": 62.3, "CCSD(T)": 62.87, "ZBL": 110.0, "Kr–C": 80.3, "Molière": 104.5}, {"distance_Å": 1.3, "r²SCAN": 37.78, "LDA": 36.1, "PBE0": 38.82, "ωB97M-V": 39.22, "Hartree–Fock": 42.52, "MP2": 38.45, "CCSD(T)": 38.94, "ZBL": 75.27, "Kr–C": 52.12, "Molière": 66.27}, {"distance_Å": 1.4, "r²SCAN": 22.57, "LDA": 21.06, "PBE0": 23.58, "ωB97M-V": 23.98, "Hartree–Fock": 27.44, "MP2": 22.96, "CCSD(T)": 23.58, "ZBL": 52.39, "Kr–C": 34.07, "Molière": 42.26}, {"distance_Å": 1.5, "r²SCAN": 12.83, "LDA": 11.46, "PBE0": 13.75, "ωB97M-V": 14.11, "Hartree–Fock": 17.37, "MP2": 13.01, "CCSD(T)": 13.69, "ZBL": 37.03, "Kr–C": 22.41, "Molière": 27.09}, {"distance_Å": 1.6, "r²SCAN": 6.599, "LDA": 5.355, "PBE0": 7.448, "ωB97M-V": 7.754, "Hartree–Fock": 10.9, "MP2": 6.808, "CCSD(T)": 7.404, "ZBL": 26.53, "Kr–C": 14.82, "Molière": 17.44}, {"distance_Å": 1.8, "r²SCAN": 0.201, "LDA": -0.86, "PBE0": 0.934, "ωB97M-V": 1.141, "Hartree–Fock": 3.978, "MP2": 0.504, "CCSD(T)": 0.872, "ZBL": 14.12, "Kr–C": 6.557, "Molière": 7.311}, {"distance_Å": 2.0, "r²SCAN": -2.106, "LDA": -3.04, "PBE0": -1.494, "ωB97M-V": -1.394, "Hartree–Fock": 1.053, "MP2": -1.723, "CCSD(T)": -1.546, "ZBL": 7.81, "Kr–C": 2.939, "Molière": 3.103}, {"distance_Å": 2.2, "r²SCAN": -2.691, "LDA": -3.522, "PBE0": -2.225, "ωB97M-V": -2.218, "Hartree–Fock": -0.242, "MP2": -2.553, "CCSD(T)": -2.332, "ZBL": 4.453, "Kr–C": 1.331, "Molière": 1.33}], "closest_approach": {"about": "The turning point of a head-on collision with that energy in the centre-of-mass frame, by interpolating each method's energies.", "values": [{"energy_eV": 1, "distance_Å": {"r²SCAN": 1.76, "LDA": 1.716, "PBE0": 1.796, "ωB97M-V": 1.807, "Hartree–Fock": 2.005, "MP2": 1.773, "CCSD(T)": 1.793, "ZBL": 2.769, "Kr–C": 2.273, "Molière": 2.268}, "formulas'_errors_in_%_of_r²SCAN's_distance": {"ZBL": 57.4, "Kr–C": 29.1, "Molière": 28.9}, "of_the_methods_but_Hartree–Fock": {"spread_in_%_of_r²SCAN's_distance": 5.2, "against_ZBL": "all stop the atoms closer together"}}, {"energy_eV": 3, "distance_Å": {"r²SCAN": 1.688, "LDA": 1.655, "PBE0": 1.713, "ωB97M-V": 1.722, "Hartree–Fock": 1.851, "MP2": 1.696, "CCSD(T)": 1.711, "ZBL": 2.346, "Kr–C": 1.995, "Molière": 2.008}, "formulas'_errors_in_%_of_r²SCAN's_distance": {"ZBL": 39.0, "Kr–C": 18.2, "Molière": 19.0}, "of_the_methods_but_Hartree–Fock": {"spread_in_%_of_r²SCAN's_distance": 3.9, "against_ZBL": "all stop the atoms closer together"}}, {"energy_eV": 10, "distance_Å": {"r²SCAN": 1.54, "LDA": 1.52, "PBE0": 1.554, "ωB97M-V": 1.559, "Hartree–Fock": 1.618, "MP2": 1.543, "CCSD(T)": 1.553, "ZBL": 1.915, "Kr–C": 1.696, "Molière": 1.728}, "formulas'_errors_in_%_of_r²SCAN's_distance": {"ZBL": 24.4, "Kr–C": 10.1, "Molière": 12.2}, "of_the_methods_but_Hartree–Fock": {"spread_in_%_of_r²SCAN's_distance": 2.5, "against_ZBL": "all stop the atoms closer together"}}, {"energy_eV": 30, "distance_Å": {"r²SCAN": 1.346, "LDA": 1.335, "PBE0": 1.352, "ωB97M-V": 1.355, "Hartree–Fock": 1.38, "MP2": 1.349, "CCSD(T)": 1.353, "ZBL": 1.563, "Kr–C": 1.43, "Molière": 1.477}, "formulas'_errors_in_%_of_r²SCAN's_distance": {"ZBL": 16.1, "Kr–C": 6.3, "Molière": 9.8}, "of_the_methods_but_Hartree–Fock": {"spread_in_%_of_r²SCAN's_distance": 1.5, "against_ZBL": "all stop the atoms closer together"}}, {"energy_eV": 100, "distance_Å": {"r²SCAN": 1.1, "LDA": 1.096, "PBE0": 1.102, "ωB97M-V": 1.103, "Hartree–Fock": 1.108, "MP2": 1.101, "CCSD(T)": 1.102, "ZBL": 1.225, "Kr–C": 1.15, "Molière": 1.21}, "formulas'_errors_in_%_of_r²SCAN's_distance": {"ZBL": 11.3, "Kr–C": 4.5, "Molière": 10.0}, "of_the_methods_but_Hartree–Fock": {"spread_in_%_of_r²SCAN's_distance": 0.6, "against_ZBL": "all stop the atoms closer together"}}, {"energy_eV": 300, "distance_Å": {"r²SCAN": 0.876, "LDA": 0.874, "PBE0": 0.876, "ωB97M-V": 0.877, "Hartree–Fock": 0.877, "ZBL": 0.956, "Kr–C": 0.91, "Molière": 0.975}, "formulas'_errors_in_%_of_r²SCAN's_distance": {"ZBL": 9.2, "Kr–C": 3.8, "Molière": 11.3}, "of_the_methods_but_Hartree–Fock": {"spread_in_%_of_r²SCAN's_distance": 0.3, "against_ZBL": "all stop the atoms closer together"}}, {"energy_eV": 1000, "distance_Å": {"r²SCAN": 0.658, "LDA": 0.657, "PBE0": 0.658, "ωB97M-V": 0.658, "Hartree–Fock": 0.658, "ZBL": 0.702, "Kr–C": 0.672, "Molière": 0.731}, "formulas'_errors_in_%_of_r²SCAN's_distance": {"ZBL": 6.7, "Kr–C": 2.1, "Molière": 11.1}, "of_the_methods_but_Hartree–Fock": {"spread_in_%_of_r²SCAN's_distance": 0.1, "against_ZBL": "all stop the atoms closer together"}}, {"energy_eV": 3000, "distance_Å": {"r²SCAN": 0.4849, "LDA": 0.4844, "PBE0": 0.4848, "ωB97M-V": 0.4849, "Hartree–Fock": 0.4849, "ZBL": 0.506, "Kr–C": 0.4867, "Molière": 0.527}, "formulas'_errors_in_%_of_r²SCAN's_distance": {"ZBL": 4.3, "Kr–C": 0.4, "Molière": 8.7}, "of_the_methods_but_Hartree–Fock": {"spread_in_%_of_r²SCAN's_distance": 0.1, "against_ZBL": "all stop the atoms closer together"}}]}, "momentum_transfer_cross_section": {"about": "The classical scattering integral of 1 − cos θ over the impact area, at that energy in the centre-of-mass frame, by our own quadrature. A calculated curve counts only where it's positive, so the pair's attraction is left out. The nuclear stopping is the energy that the moving atom loses to one at rest, integrated over the impact area, and so is that area times half its loss in a head-on collision. It's for the elements' mean masses, and leaves out electronic stopping.", "values": [{"energy_eV": 100, "area_Å²": {"r²SCAN": 4.35, "LDA": 4.31, "PBE0": 4.37, "ωB97M-V": 4.38, "Hartree–Fock": 4.43, "MP2": 4.37, "CCSD(T)": 4.38, "ZBL": 5.44, "Kr–C": 4.74, "Molière": 5.18}, "formulas'_errors_in_%_of_r²SCAN's_area": {"ZBL": 25.1, "Kr–C": 9.0, "Molière": 19.0}, "nuclear_stopping": {"Cu on Pt": {"energy_in_the_laboratory_eV": 133, "eV_Å²": {"r²SCAN": 214.0, "ZBL": 268.0}}, "Pt on Cu": {"energy_in_the_laboratory_eV": 407, "eV_Å²": {"r²SCAN": 657.0, "ZBL": 821.0}}}}, {"energy_eV": 300, "area_Å²": {"r²SCAN": 2.83, "LDA": 2.82, "PBE0": 2.83, "ωB97M-V": 2.84, "Hartree–Fock": 2.84, "ZBL": 3.39, "Kr–C": 3.05, "Molière": 3.45}, "formulas'_errors_in_%_of_r²SCAN's_area": {"ZBL": 19.7, "Kr–C": 7.7, "Molière": 21.9}, "nuclear_stopping": {"Cu on Pt": {"energy_in_the_laboratory_eV": 398, "eV_Å²": {"r²SCAN": 418.0, "ZBL": 500.0}}, "Pt on Cu": {"energy_in_the_laboratory_eV": 1221, "eV_Å²": {"r²SCAN": 1280.0, "ZBL": 1530.0}}}}, {"energy_eV": 1000, "area_Å²": {"r²SCAN": 1.63, "LDA": 1.63, "PBE0": 1.63, "ωB97M-V": 1.63, "Hartree–Fock": 1.63, "ZBL": 1.89, "Kr–C": 1.73, "Molière": 2.03}, "formulas'_errors_in_%_of_r²SCAN's_area": {"ZBL": 15.7, "Kr–C": 5.8, "Molière": 24.3}, "nuclear_stopping": {"Cu on Pt": {"energy_in_the_laboratory_eV": 1326, "eV_Å²": {"r²SCAN": 801.0, "ZBL": 927.0}}, "Pt on Cu": {"energy_in_the_laboratory_eV": 4070, "eV_Å²": {"r²SCAN": 2460.0, "ZBL": 2850.0}}}}, {"energy_eV": 3000, "area_Å²": {"r²SCAN": 0.923, "LDA": 0.921, "PBE0": 0.922, "ωB97M-V": 0.923, "Hartree–Fock": 0.922, "ZBL": 1.02, "Kr–C": 0.94, "Molière": 1.11}, "formulas'_errors_in_%_of_r²SCAN's_area": {"ZBL": 10.4, "Kr–C": 1.9, "Molière": 20.7}, "nuclear_stopping": {"Cu on Pt": {"energy_in_the_laboratory_eV": 3977, "eV_Å²": {"r²SCAN": 1360.0, "ZBL": 1500.0}}, "Pt on Cu": {"energy_in_the_laboratory_eV": 12210, "eV_Å²": {"r²SCAN": 4180.0, "ZBL": 4610.0}}}}]}, "electronic_states": {"about": "In r²SCAN. The screening is the energy as a share of the bare nuclei's repulsion. The spin is the excess of electrons with one spin over those with the other, or 2S. Where S² is well over S(S + 1), the determinant mixes several spin states, and its spin needn't be the true ground state's. Other methods' spins are given where their lowest configuration's differs. A dipole is positive if the second atom's end is. The next configuration's energy is over the lowest's, and is given only where one that was run lies within 1 eV. It has to differ in its numbers of σ, π, δ or φ electrons, or of doubly filled orbitals.", "values": [{"distance_Å": 0.35, "screening": 0.0851, "electrons": "38 σ, 45 π, 20 δ, 4 φ", "spin": 1, "S²": 0.75, "highest_filled_level_eV": -1.77, "dipole_D": -2.33, "next_configuration_eV": 0.22, "starts_tried": 7}, {"distance_Å": 0.4, "screening": 0.066, "electrons": "38 σ, 45 π, 20 δ, 4 φ", "spin": 1, "S²": 0.75, "highest_filled_level_eV": -1.9, "dipole_D": -1.84, "next_configuration_eV": 0.15, "starts_tried": 8}, {"distance_Å": 0.45, "screening": 0.0522, "electrons": "39 σ, 44 π, 20 δ, 4 φ", "spin": 1, "S²": 0.76, "highest_filled_level_eV": -2.43, "dipole_D": -0.73, "next_configuration_eV": 0.42, "starts_tried": 6}, {"distance_Å": 0.5, "screening": 0.0417, "electrons": "39 σ, 44 π, 20 δ, 4 φ", "spin": 1, "S²": 0.76, "highest_filled_level_eV": -3.87, "dipole_D": 1.24, "starts_tried": 6}, {"distance_Å": 0.6, "screening": 0.0264, "electrons": "39 σ, 44 π, 20 δ, 4 φ", "spin": 1, "S²": 0.76, "highest_filled_level_eV": -5.72, "dipole_D": 1.86, "starts_tried": 7}, {"distance_Å": 0.7, "screening": 0.0167, "electrons": "39 σ, 44 π, 20 δ, 4 φ", "spin": 1, "S²": 0.76, "highest_filled_level_eV": -5.45, "dipole_D": 2.1, "starts_tried": 7}, {"distance_Å": 0.8, "screening": 0.0109, "electrons": "39 σ, 44 π, 20 δ, 4 φ", "spin": 1, "S²": 0.76, "highest_filled_level_eV": -5.32, "dipole_D": 2.21, "starts_tried": 7}, {"distance_Å": 0.9, "screening": 0.00734, "electrons": "39 σ, 44 π, 20 δ, 4 φ", "spin": 1, "S²": 0.77, "highest_filled_level_eV": -5.15, "dipole_D": 2.19, "starts_tried": 9}, {"distance_Å": 1.0, "screening": 0.00498, "electrons": "39 σ, 44 π, 20 δ, 4 φ", "spin": 1, "S²": 0.77, "highest_filled_level_eV": -4.93, "dipole_D": 2.0, "starts_tried": 13}, {"distance_Å": 1.1, "screening": 0.00338, "electrons": "39 σ, 44 π, 20 δ, 4 φ", "spin": 1, "S²": 0.77, "highest_filled_level_eV": -4.73, "dipole_D": 1.68, "starts_tried": 13}, {"distance_Å": 1.2, "screening": 0.00227, "electrons": "39 σ, 44 π, 20 δ, 4 φ", "spin": 1, "S²": 0.76, "highest_filled_level_eV": -4.6, "dipole_D": 1.28, "starts_tried": 14}, {"distance_Å": 1.3, "screening": 0.00151, "electrons": "39 σ, 44 π, 20 δ, 4 φ", "spin": 1, "S²": 0.76, "highest_filled_level_eV": -4.55, "dipole_D": 0.77, "starts_tried": 14}, {"distance_Å": 1.4, "screening": 0.00097, "electrons": "39 σ, 44 π, 20 δ, 4 φ", "spin": 1, "S²": 0.75, "highest_filled_level_eV": -4.59, "dipole_D": 0.23, "next_configuration_eV": 0.92, "starts_tried": 14}, {"distance_Å": 1.5, "screening": 0.000591, "electrons": "39 σ, 44 π, 20 δ, 4 φ", "spin": 1, "S²": 0.75, "highest_filled_level_eV": -4.76, "dipole_D": -0.2, "next_configuration_eV": 0.66, "starts_tried": 15}, {"distance_Å": 1.6, "screening": 0.000324, "electrons": "39 σ, 44 π, 20 δ, 4 φ", "spin": 1, "S²": 0.75, "highest_filled_level_eV": -4.86, "dipole_D": -0.53, "next_configuration_eV": 0.48, "starts_tried": 14}, {"distance_Å": 1.8, "screening": 1.11e-05, "electrons": "39 σ, 44 π, 20 δ, 4 φ", "spin": 1, "S²": 0.76, "highest_filled_level_eV": -5.01, "dipole_D": -1.02, "next_configuration_eV": 0.26, "starts_tried": 18}, {"distance_Å": 2.0, "screening": -0.000129, "electrons": "39 σ, 44 π, 20 δ, 4 φ", "spin": 1, "S²": 0.76, "highest_filled_level_eV": -4.85, "dipole_D": -1.34, "next_configuration_eV": 0.15, "starts_tried": 19}, {"distance_Å": 2.2, "screening": -0.000182, "electrons": "39 σ, 44 π, 20 δ, 4 φ", "spin": 1, "S²": 0.76, "highest_filled_level_eV": -4.75, "dipole_D": -1.56, "next_configuration_eV": 0.08, "starts_tried": 18}]}, "convergence_with_the_basis": [{"distance_Å": 0.5, "r²SCAN_eV": {"double_zeta": 2761.0, "triple_zeta": 2717.5, "quadruple_zeta": 2713.1}, "triple_over_quadruple_in_%": 0.2}, {"distance_Å": 0.9, "r²SCAN_eV": {"double_zeta": 270.7, "triple_zeta": 265.7, "quadruple_zeta": 264.6}, "triple_over_quadruple_in_%": 0.4}, {"distance_Å": 1.3, "r²SCAN_eV": {"double_zeta": 38.52, "triple_zeta": 37.78, "quadruple_zeta": 37.59}, "triple_over_quadruple_in_%": 0.5}, {"distance_Å": 1.6, "r²SCAN_eV": {"double_zeta": 6.765, "triple_zeta": 6.599, "quadruple_zeta": 6.566}, "triple_over_quadruple_in_%": 0.5}], "against_VASP": {"about": "How close VASP's PAW files can come. These are other runs than those above: r²SCAN without spin and with Fermi smearing of 0.3 eV, for the pair and its atoms, so that both codes treat spin and occupations alike. The values are free energies. VASP had its PBE-made files, a cubic box of 11 Å and the stated cutoff. Its error is against PySCF with all electrons, and includes those of its frozen cores, its overlapping spheres, its cutoff and its box, and that of PySCF's basis. The box's reached 3.5% in tests with Cs, at 3 eV. VASP's error is given as a percentage only where the all-electron repulsion is over 3 eV. A null is a run that didn't converge or finish, as VASP's may not where its spheres overlap far.", "values": [{"distance_Å": 1.0, "all_electrons_eV": 162.5, "VASP_eV": {"Cu and Pt at 400 eV": 56.93, "Cu_pv and Pt_pv at 400 eV": 157.0, "Cu_sv_GW and Pt_sv_GW at 900 eV": 215.9}, "error_in_%": {"Cu and Pt at 400 eV": -65.0, "Cu_pv and Pt_pv at 400 eV": -3.4, "Cu_sv_GW and Pt_sv_GW at 900 eV": 32.9}}, {"distance_Å": 1.1, "all_electrons_eV": 100.2, "VASP_eV": {"Cu and Pt at 400 eV": 35.71, "Cu_pv and Pt_pv at 400 eV": 96.96, "Cu_sv_GW and Pt_sv_GW at 900 eV": 125.4}, "error_in_%": {"Cu and Pt at 400 eV": -64.4, "Cu_pv and Pt_pv at 400 eV": -3.3, "Cu_sv_GW and Pt_sv_GW at 900 eV": 25.1}}, {"distance_Å": 1.2, "all_electrons_eV": 61.91, "VASP_eV": {"Cu and Pt at 400 eV": 24.61, "Cu_pv and Pt_pv at 400 eV": 61.46, "Cu_sv_GW and Pt_sv_GW at 900 eV": 72.31}, "error_in_%": {"Cu and Pt at 400 eV": -60.3, "Cu_pv and Pt_pv at 400 eV": -0.7, "Cu_sv_GW and Pt_sv_GW at 900 eV": 16.8}}, {"distance_Å": 1.3, "all_electrons_eV": 37.95, "VASP_eV": {"Cu and Pt at 400 eV": 17.95, "Cu_pv and Pt_pv at 400 eV": 39.09, "Cu_sv_GW and Pt_sv_GW at 900 eV": 41.66}, "error_in_%": {"Cu and Pt at 400 eV": -52.7, "Cu_pv and Pt_pv at 400 eV": 3.0, "Cu_sv_GW and Pt_sv_GW at 900 eV": 9.8}}, {"distance_Å": 1.4, "all_electrons_eV": 22.73, "VASP_eV": {"Cu and Pt at 400 eV": 13.02, "Cu_pv and Pt_pv at 400 eV": 24.13, "Cu_sv_GW and Pt_sv_GW at 900 eV": 23.94}, "error_in_%": {"Cu and Pt at 400 eV": -42.7, "Cu_pv and Pt_pv at 400 eV": 6.2, "Cu_sv_GW and Pt_sv_GW at 900 eV": 5.4}}, {"distance_Å": 1.5, "all_electrons_eV": 12.97, "VASP_eV": {"Cu and Pt at 400 eV": 8.831, "Cu_pv and Pt_pv at 400 eV": 13.97, "Cu_sv_GW and Pt_sv_GW at 900 eV": 13.38}, "error_in_%": {"Cu and Pt at 400 eV": -31.9, "Cu_pv and Pt_pv at 400 eV": 7.8, "Cu_sv_GW and Pt_sv_GW at 900 eV": 3.2}}, {"distance_Å": 1.6, "all_electrons_eV": 6.696, "VASP_eV": {"Cu and Pt at 400 eV": 5.199, "Cu_pv and Pt_pv at 400 eV": 7.204, "Cu_sv_GW and Pt_sv_GW at 900 eV": 6.843}, "error_in_%": {"Cu and Pt at 400 eV": -22.4, "Cu_pv and Pt_pv at 400 eV": 7.6, "Cu_sv_GW and Pt_sv_GW at 900 eV": 2.2}}, {"distance_Å": 1.8, "all_electrons_eV": 0.182, "VASP_eV": {"Cu and Pt at 400 eV": 0.092, "Cu_pv and Pt_pv at 400 eV": 0.268, "Cu_sv_GW and Pt_sv_GW at 900 eV": 0.196}}, {"distance_Å": 2.0, "all_electrons_eV": -2.234, "VASP_eV": {"Cu and Pt at 400 eV": -2.202, "Cu_pv and Pt_pv at 400 eV": -2.214, "Cu_sv_GW and Pt_sv_GW at 900 eV": -2.238}}, {"distance_Å": 2.2, "all_electrons_eV": -2.881, "VASP_eV": {"Cu and Pt at 400 eV": -2.849, "Cu_pv and Pt_pv at 400 eV": -2.869, "Cu_sv_GW and Pt_sv_GW at 900 eV": -2.882}}, {"distance_Å": 2.4, "all_electrons_eV": -2.797, "VASP_eV": {"Cu and Pt at 400 eV": -2.77, "Cu_pv and Pt_pv at 400 eV": -2.781, "Cu_sv_GW and Pt_sv_GW at 900 eV": -2.791}}]}, "notes_on_the_results": {"doubts": ["At 1.3, 1.4 Å a coupled-cluster amplitude is over 0.25, so one determinant describes the pair poorly, and MP2 and CCSD(T) are less sure there."]}, "run_times": ["a free atom's levels in PySCF, in r²SCAN and then Hartree–Fock, to choose its frozen core, 2 runs (1 atoms): 3 to 10 s each on 16 vCPUs (AMD EPYC).", "all-electron runs of a free atom in PySCF: a search of its configurations in r²SCAN, and then LDA, PBE0, ωB97M-V, Hartree–Fock, MP2 and CCSD(T), 2 runs (1 atoms): 24 to 421 s each on 16 vCPUs (AMD EPYC).", "all-electron runs of the pair at each distance in PySCF: a search of its configurations in r²SCAN, and then LDA, PBE0, ωB97M-V, Hartree–Fock, MP2 and CCSD(T) (2 atoms): 6,266 s on 32 vCPUs (Intel Xeon).", "a search of the pair's configurations, in all-electron Hartree–Fock in PySCF (2 atoms): 3,661 s on 32 vCPUs (AMD EPYC).", "all-electron runs of a free atom in PySCF, from each high-spin filling of its s and d orbitals: r²SCAN, LDA, PBE0, ωB97M-V, Hartree–Fock, MP2 and CCSD(T), 2 runs (1 atoms): 27 to 360 s each on 16 vCPUs (AMD EPYC).", "all-electron r²SCAN single points without spin in PySCF, of the pair and its atoms (2 atoms): 207 s on 16 vCPUs (AMD EPYC)."]}